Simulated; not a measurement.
{"formula": "In3GaBi2", "space_group": "Pmc2_1", "property": "Bader charges", "method": {"name": "r²SCAN+rVV10, with Bader's analysis of the density", "program": "our DFT code", "known_error": "In our tests on over 100 crystals, our DFT code's and VASP's mean charges of an element differed by 0.01 e in the median, and by about 0.3 e at most, in perchlorates, where our DFT code's match a calculation with all the electrons."}, "notes": ["Sites are numbered by element in the order of the structure's list, and are given only where an element's atoms differ by 0.05 e or more.", "A Bader charge is not an oxidation state: in a salt it's usually smaller, and in an alloy it also counts how the atoms share the space.", "Our own script averages the atoms' charges, and gives any maximum of the density on a bond between two like atoms of a non-metal or metalloid to those atoms.", "Electrons between the atoms, as in an electride, count as an atom's unless the density has a maximum there.", "The values leave out spin–orbit coupling."], "caution": "The crystal's structure or ground state is in some doubt; see the notes after the results.", "structure": {"cell": {"a": 5.036, "b": 9.989, "c": 6.575}, "sites": [["In", "2a", 0, 0.0024, 0], ["In", "2a", 0, 0.3473, 0.4676], ["In", "2b", 0.5, 0.1603, 0.8054], ["Ga", "2b", 0.5, 0.4998, 0.2635], ["Bi", "2a", 0, 0.3437, 0.9323], ["Bi", "2b", 0.5, 0.1853, 0.3317]], "relaxed_in": "r²SCAN+rVV10", "starting_structure": "a calculated one from the Alexandria database"}, "values": {"mean_charges_e": {"In": 0.19, "Ga": 0.02, "Bi": -0.29}, "charges_of_unlike_sites_e": {"In1": 0.11, "In2": 0.25, "In3": 0.2}, "mean_basin_volumes_Å3": {"In": 25.7, "Ga": 23.2, "Bi": 32.6}}, "ground_state": {"method": "r²SCAN+rVV10", "program": "our DFT code", "energy_above_hull_meV_per_atom": 97, "magnetic_order": "none"}, "notes_on_the_results": {"notes": ["The remaining notes are on the crystal's structure and ground state.", "The crystal's relaxation moved far from the starting structure."]}, "run_times": {"this_property": ["Our DFT code, r²SCAN+rVV10 single point with Bader charges (12 atoms, 288 k-points): 36 s on 16 vCPUs (Intel Xeon)."]}}